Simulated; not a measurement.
{"formula": "La3GaN", "space_group": "Pm-3m", "property": "Bader charges", "method": {"name": "r²SCAN+rVV10, with Bader's analysis of the density", "program": "our DFT code", "known_error": "In our tests on over 100 crystals, our DFT code's and VASP's mean charges of an element differed by 0.01 e in the median, and by about 0.3 e at most, in perchlorates, where our DFT code's match a calculation with all the electrons."}, "notes": ["A Bader charge is not an oxidation state: in a salt it's usually smaller, and in an alloy it also counts how the atoms share the space.", "Our own script averages the atoms' charges, and gives any maximum of the density on a bond between two like atoms of a non-metal or metalloid to those atoms.", "Electrons between the atoms, as in an electride, count as an atom's unless the density has a maximum there."], "values": {"mean_charges_e": {"La": 1.25, "Ga": -1.89, "N": -1.86}, "mean_basin_volumes_Å3": {"La": 25.0, "Ga": 39.5, "N": 14.3}}, "structure": {"cell": {"a": 5.049}, "sites": [["La", "3c", 0, 0.5, 0.5], ["Ga", "1a", 0, 0, 0], ["N", "1b", 0.5, 0.5, 0.5]], "relaxed_in": "r²SCAN+rVV10", "starting_structure": "a calculated one from the Alexandria database"}, "ground_state": {"method": "r²SCAN+rVV10", "program": "our DFT code", "energy_above_hull_meV_per_atom": 0, "magnetic_order": "none"}, "run_times": {"this_property": ["Our DFT code, r²SCAN+rVV10 single point with Bader charges (5 atoms, 686 k-points): 17 s on 4 vCPUs (AMD EPYC)."]}}